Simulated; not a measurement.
{"formula": "LaSnSb", "space_group": "Cmcm", "property": "Mössbauer parameters", "of": {"nucleus": "119Sn"}, "method": {"name": "r²SCAN+rVV10", "program": "dft", "known_error": "In our tests its isomer shifts missed 27 measured ones by 0.12 mm/s on average, and its splittings were typically a quarter off, and too large for tin(II)."}, "notes": ["The parameters are for atoms at rest. Velocities are for the γ ray of 23.87 keV. The splitting has the sign of eQVzz, for the excited level's tabulated quadrupole moment Q of −132 mb (Stone, IAEA, INDC(NDS)-0833, 2021).", "The isomer shift is against CaSnO₃ or SnO₂, from the density at the nucleus by a straight line that is fitted to the measured shifts of 27 sites. How well it ranks similar crystals hasn't been tested.", "Spin–orbit coupling is left out, which can move the gradients at and beside Sn and Sb. In our tests it moved some heavy elements' by next to nothing, and Bi's in Bi₂Se₃ by over half."], "values": {"sites": {"Sn": {"isomer_shift_mm_per_s": 2.24, "quadrupole_splitting_mm_per_s": 1.41, "Vzz_1e21_V_per_m2": -17.0, "asymmetry": 0.01, "Vzz_axis": "along b"}}}, "structure": {"cell": {"a": 4.563, "b": 17.303, "c": 4.415}, "sites": [["La", "4c", 0, 0.1013, 0.25], ["Sn", "4c", 0, 0.7492, 0.25], ["Sb", "4c", 0, 0.4343, 0.25]], "relaxed_in": "r²SCAN+rVV10", "starting_structure": "a calculated one from the Alexandria database"}, "ground_state": {"method": "r²SCAN+rVV10", "program": "dft", "energy_above_hull_meV_per_atom": 130, "magnetic_order": "none"}, "notes_on_the_results": {"notes": ["By Löwdin's projections, Sn's valence shell holds 1.47 s and 2.61 p electrons, of which the p orbital along the axis of Vzz holds 1.02 electrons, and the two across it 0.80 each on average. These counts move charge from anions to cations, so they compare only between sites with like neighbours, and to about 0.03 electron. In our tests such counts followed large changes of a gradient, but not always those of about 10%. In a few test crystals an s electron was worth about +3.6 mm/s of shift, and a p electron −0.4."]}, "run_times": {"this_property": ["r²SCAN+rVV10 single point with electric field gradients, 2 runs (6 atoms): 12 s (1,188 k-points) and 22 s (2,400 k-points) on 16 vCPUs.", "r²SCAN+rVV10 single point (6 atoms, 512 k-points): 29 s on 4 vCPUs (AMD EPYC).", "Together these used 11 vCPU-minutes."]}}